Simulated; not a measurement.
{"formula": "MnFe3P2", "space_group": "Pmc2_1", "property": "magnetocrystalline anisotropy and orbital moments", "method": {"name": "r²SCAN with spin–orbit coupling, in the projected form, by second variation, summed by tetrahedra, without the spins' canting", "program": "dft", "known_error": "On 20 ferromagnetic metals in our tests, given their measured structures and orders, it had the measured easy direction for 16 and the anisotropy constant within a factor of two for 10, but another order can reverse its sign. r²SCAN has no unique form for spins that can tilt. On 60 random magnets with small cells, in the DFT code but with smearing, older PAW data and coarser k-meshes, the spin–orbit part in its multicollinear form, which we trust less, differed from the projected form's by a median of 21%, and had the other sign for 6."}, "notes": ["The anisotropy is for 0 K, and includes the dipolar energy. We haven't tested the orbital moments against measurements.", "An element's sites are numbered as they come in the structure.", "The remaining notes are on the crystal's structure and ground state.", "r²SCAN puts the magnetic metals Cr, Fe and Co too low in energy beside many of their compounds, so one that has been made can seem unstable, most of all where that element is among its competing phases.", "r²SCAN can give a metal moments that are too large, or that the real one lacks, and can choose the wrong order."], "caution": "Some of these results are doubtful; see the notes after them.", "structure": {"cell": {"a": 3.495, "b": 6.593, "c": 5.899}, "sites": [["Mn", "2a", 0, 0.0781, 0], ["Fe", "2a", 0, 0.3158, 0.3706], ["Fe", "2b", 0.5, 0.1871, 0.6709], ["Fe", "2b", 0.5, 0.4229, 0.0435], ["P", "2a", 0, 0.3744, 0.7431], ["P", "2b", 0.5, 0.1243, 0.2986]], "relaxed_in": "r²SCAN", "starting_structure": "a guess, made by putting other elements into another crystal's structure, and relaxing or resizing it with learned potentials"}, "values": {"anisotropy_constant_MJ_per_m3": 0.066, "anisotropy_energy_meV_per_magnetic_atom": 0.007, "easy_axis": "a", "hard_axis": "b", "direction_is_clear_of_the_k_point_error": false, "spin_magnetisation_T": 1.22, "orbital_moments_μB": {"spins along a": {"Mn": 0.021, "Fe1": 0.023, "Fe2": 0.02, "Fe3": 0.058}, "spins along c": {"Mn": 0.019, "Fe1": 0.02, "Fe2": 0.009, "Fe3": 0.06}}}, "ground_state": {"method": "r²SCAN", "program": "dft", "energy_above_hull_meV_per_atom": 27, "magnetic_order": "ferromagnetic"}, "notes_on_the_results": {"notes": ["Spin–orbit coupling is added to the collinear state by second variation. In r²SCAN the spin moments within atomic spheres are Mn 3.26, Fe1 0.78, Fe2 0.53, Fe3 2.79, P2 −0.07 μB. The magnetic atoms are taken to be those of Mn, Fe1, Fe2 and Fe3.", "The easiest direction comes out as a. Spins along c cost 0.0070 meV per magnetic atom more, and along b, the hardest, 0.0684. The barrier between the first two is K = 0.066 MJ/m³, to within about 0.097 from the k-points and how they are summed. K is too near its error, so which direction is easier isn't settled.", "In meV per magnetic atom, the energy along c less that along a is made of +0.0083 from spin–orbit coupling in second variation with smearing, −0.0019 from removing the smearing and +0.0006 from the dipolar fields between the atoms (without a sample's shape). Half the change in each element's spin–orbit energy is Mn +0.0039, Fe +0.0051, P −0.0011. That splits what two elements cause together equally between them, and would add up to the first part if second order were exact.", "Orbital moments are means over a site's atoms, projected on orthogonalised (Löwdin) atomic orbitals, in second variation, and positive where parallel to the atom's spin.", "The anisotropy field 2|K|/M would be 0.135 T and the hardness 0.24, but no field, magnetic hardness or energy product is given as a value, since K's sign isn't settled.", "The dipolar part is summed over the spin density of the run without spin–orbit coupling. It leaves out each atom's field on itself, taking an atom to be all the points that lie nearest to it. With touching spheres as the atoms, it would be +0.0007 meV per magnetic atom, in place of +0.0006.", "In its projected form, r²SCAN sees the spin density only along the direction that is being tested, so a tilt of the spins away from that direction has no exchange field. Symmetry lets the spins cant when they lie along some of these directions. The projected form leaves out the energy of that canting, which can exceed the whole anisotropy, and reverse its sign.", "The finest k-mesh has 3,024 points. The directions' energies are summed on it by tetrahedra, which have no smearing but converge more slowly with the k-mesh. The density, the spin and orbital moments and the elements' shares have a Gaussian smearing of 0.1 eV. The PAW data and the cutoff, of 561 eV, are the defaults of the DFT code."]}, "run_times": {"this_property": ["r²SCAN single point (12 atoms, 378 k-points, spin-polarised): 88 s on 8 vCPUs (Intel Xeon).", "NumPy and SciPy, dipolar sum over the spin density: 8 s on 8 vCPUs (Intel Xeon).", "r²SCAN single point with force-theorem magnetic anisotropy, continued from the converged state (12 atoms, 378 k-points, 3,024-point k-mesh for the non-self-consistent bands, spin-polarised): 14 min on 8 vCPUs (Intel Xeon).", "Together these used 2.1 vCPU-hours."]}}